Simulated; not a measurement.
{"formula": "CaZn2As2", "space_group": "P-3m1", "property": "lattice thermal conductivity", "of": {"temperature_K": 300}, "method": {"name": "the phonons' Boltzmann equation with three-phonon, four-phonon and isotope scattering, and wave-like tunnelling between branches, on forces from r²SCAN", "program": "The DFT code, phono3py 4.13 and FourPhonon 1.3, with our own scripts for the force constants", "known_error": "In our test of r²SCAN near 300 K on 44 crystals that are bonded in three dimensions, it lay typically 13% above single crystals' measured values and 50% above polycrystals', and one in ten was off by a factor of 2."}, "notes": ["The conductivity is a mean over directions, for the perfect lattice as it is at 0 K, whether or not that survives to this temperature.", "The force constants were fitted to the forces in 114 randomly displaced supercells, with Born charges found by perturbation theory with r²SCAN.", "The strongest bonds set the cubic forces' share, which says little of a loosely held atom.", "The carriers' medians are weighted by the heat that each mode carries, and that of the free path needn't be the product of the other two. These medians follow whichever modes still carry the heat, so more scattering can raise them.", "Branches are counted from the lowest at each wavevector.", "The phonons' mesh has 2,601 wavevectors, and a listed mode's share of the heat is that of all its equivalent wavevectors together. The modes nearest Γ also stand for the longer waves that the mesh misses, so their shares, and those of the lowest frequencies, depend on the mesh.", "Tunnelling between branches is in the conductivity, and is left out of the shares of the heat and of the medians.", "The grains' walls are taken to scatter every phonon. The values by axis within one grain have the bulk crystal's tunnelling.", "Wavevectors q are in the reciprocal axes of the conventional cell."], "structure": {"cell": {"a": 4.146, "c": 6.99}, "sites": [["Ca", "1a", 0, 0, 0], ["Zn", "2d", "1/3", "2/3", 0.3691], ["As", "2d", "1/3", "2/3", 0.7404]], "relaxed_in": "r²SCAN", "starting_structure": "a measured one from the Crystallography Open Database"}, "values": {"conductivity_W_per_m_K": 4.7, "conductivity_by_axis_W_per_m_K": {"a": 5.3, "b": 5.3, "c": 3.3}, "isotopically_pure_conductivity_W_per_m_K": 4.7, "conductivity_in_100_nm_grains_W_per_m_K": 3.1, "conductivity_by_axis_within_one_100_nm_grain_W_per_m_K": {"a": 3.7, "b": 3.7, "c": 2.0}, "frequency_below_which_heat_is_carried_in_100_nm_grains_cm-1": {"50%": 68, "90%": 165}, "percent_of_heat_by_the_lowest_three_branches_in_100_nm_grains": 68, "lattice_thermal_diffusivity_mm2_per_s": 2.5, "isochoric_heat_capacity_MJ_per_m3_K": 1.9, "heat_carriers": {"median_free_path_nm": 40, "median_speed_km_per_s": 2.4, "median_lifetime_ps": 13, "percent_of_heat_capacity_that_carries_half_the_heat": 1.1}, "frequency_below_which_heat_is_carried_cm-1": {"50%": 51, "90%": 152}, "percent_of_heat_by_frequency_cm-1": {"0 to 20": 10, "20 to 40": 27, "40 to 60": 22, "60 to 80": 16, "80 to 100": 11, "100 to 120": 3, "120 to 140": 0, "140 to 160": 3, "160 to 180": 5, "over 180": 3}, "percent_of_heat_by_branch": {"1": 27, "2": 24, "3": 26, "4": 6, "5": 5, "6": 1, "7 to 15": 11}, "modes_that_carry_the_most_heat": [{"branch": 3, "at": "q = (1/17, 0, 0)", "equivalent_wavevectors": 6, "frequency_cm-1": 28, "speed_km_per_s": 5.0, "lifetime_ps": 48, "percent_of_heat": 4.5}, {"branch": 1, "at": "q = (1/17, 0, 1/9)", "equivalent_wavevectors": 6, "frequency_cm-1": 20, "speed_km_per_s": 2.6, "lifetime_ps": 150, "percent_of_heat": 3.4}, {"branch": 3, "at": "q = (0, 1/17, 1/9)", "equivalent_wavevectors": 6, "frequency_cm-1": 34, "speed_km_per_s": 4.4, "lifetime_ps": 44, "percent_of_heat": 2.7}, {"branch": 2, "at": "q = (1/17, 0, 0)", "equivalent_wavevectors": 6, "frequency_cm-1": 17, "speed_km_per_s": 3.0, "lifetime_ps": 78, "percent_of_heat": 2.6}, {"branch": 1, "at": "q = (1/17, 0, 0)", "equivalent_wavevectors": 6, "frequency_cm-1": 14, "speed_km_per_s": 2.5, "lifetime_ps": 100, "percent_of_heat": 2.4}, {"branch": 2, "at": "q = (1/17, 0, 1/9)", "equivalent_wavevectors": 6, "frequency_cm-1": 22, "speed_km_per_s": 2.9, "lifetime_ps": 66, "percent_of_heat": 1.8}, {"branch": 3, "at": "q = (1/17, 1/17, 1/9)", "equivalent_wavevectors": 12, "frequency_cm-1": 51, "speed_km_per_s": 4.5, "lifetime_ps": 16, "percent_of_heat": 1.7}, {"branch": 3, "at": "q = (0, 0, 1/9)", "equivalent_wavevectors": 2, "frequency_cm-1": 25, "speed_km_per_s": 4.7, "lifetime_ps": 56, "percent_of_heat": 1.6}], "heat_capacity_weighted_anharmonic_linewidth_percent_of_frequency": 2.1, "cubic_forces_at_classical_thermal_displacements_percent_of_harmonic": 23, "four_phonon_percent_of_heat_carrying_phonons_scattering": 8, "tunnelling_percent_of_conductivity": 3}, "ground_state": {"method": "r²SCAN", "program": "dft", "energy_above_hull_meV_per_atom": 0, "magnetic_order": "none"}, "notes_on_the_results": {"notes": ["The conductivity would be 9% higher without four-phonon scattering, and 2% lower in the relaxation-time approximation.", "Our own correction for the longest sound waves, which phono3py's mesh samples poorly, gives 10% of the conductivity.", "Tunnelling isn't calculated again for the mean values without four-phonon scattering, with one isotope of each element and in grains, but is held at 0.16 W/(m K).", "By the fitted force constants, the lowest optical mode at Γ is 70 cm⁻¹, moving the atoms mostly perpendicular to c, with 51% of its kinetic energy on Zn and 49% on As; and the lowest mode of the waves that double the cell, at A, is 40 cm⁻¹, moving the atoms mostly perpendicular to c, with 49% of its kinetic energy on As, 38% on Zn and 14% on Ca.", "A separate calculation of its harmonic spectrum, by frozen waves, found no imaginary mode at its own wavevectors.", "The remaining notes are on the crystal's structure and ground state.", "At its size, the gap in r²SCAN is typically 20 to 40% too narrow, by our tests, and can be under half the real one."]}, "run_times": {"this_property": ["Drawing of randomly displaced supercells: 1 s on 4 vCPUs (Intel Xeon).", "r²SCAN single point, 112 runs: from 8 s (20 atoms, 2×2×2 k-mesh) to 31 s (30 atoms, 12 k-points) on 4 vCPUs (AMD EPYC), summing to 36 min.", "r²SCAN single point, 6 runs (30 atoms): from 13 s (18 k-points) to 20 s (36 k-points) on 16 vCPUs (AMD EPYC), summing to 96 s.", "r²SCAN DFPT permittivity and Born charges with their ground state (5 atoms, 243 k-points, 1,125-point k-mesh for the density and further k-points of its own for the field's response): 92 s on 4 vCPUs (AMD EPYC).", "phono3py and FourPhonon, phonon Boltzmann transport with three-phonon scattering and randomly sampled four-phonon processes, after a fit of force constants to given forces (5 atoms, 2,601 three-phonon q-points): 3.5 min on 16 vCPUs (AMD EPYC).", "Together these used 3.8 vCPU-hours."]}}